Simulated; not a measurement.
{"formula": "Lu2TiO5", "space_group": "C2/c", "property": "large polarons", "method": {"name": "r²SCAN, by Fröhlich's model and Feynman's solution of it, from the band masses, the Born charges and the vibrations at Γ", "program": "dft", "known_error": "In our tests on six simple semiconductors and halides, the electrons' coupling lay within 20% of the value that follows from measurements in five (listed by Devreese, arXiv:cond-mat/0004497) and was half of it in CuCl (whose measured phonon we took from memory), and holes, edges of d or f bands and compounds of Pb, Bi or Po weren't tested."}, "notes": ["r²SCAN puts lutetium's filled 4f level too high, which may make the holes too heavy. In our tests on 66 wide-gap oxides of Lu, their conductivity mass in r²SCAN was typically 1.5 times that on HSE06's bands, and in 20 it was over twice that.", "Masses are in electron masses, at the polar phonons' energy from each band edge, and α is the Fröhlich coupling. The model leaves out short-range forces, which can trap a carrier whatever its α.", "Here k is in the reciprocal vectors of the cell that is given.", "The remaining notes are on the crystal's structure and ground state.", "In a wide-gap oxide of Ti, V, Nb, Ta, Mo or W, the gap in r²SCAN is typically 0 to 15% below the measured edge of absorption, by our tests."], "caution": "Some of these results are doubtful; see the notes after them.", "structure": {"cell": {"a": 11.428, "b": 5.192, "c": 7.387, "beta": 113.73}, "sites": [["Lu", "8f", 0.1395, 0.489, 0.2552], ["Ti", "4a", 0, 0, 0], ["O", "4e", 0, 0.169, 0.25], ["O", "8f", 0.0741, 0.3188, 0.9584], ["O", "8f", 0.1704, 0.1501, 0.6405]], "relaxed_in": "r²SCAN", "starting_structure": "a calculated one from the Alexandria database"}, "values": {"electron_frohlich_coupling": null, "electron_polaron_binding_meV": null, "electron_polaron_mass_m_e": null, "hole_frohlich_coupling": null, "hole_polaron_binding_meV": null, "hole_polaron_mass_m_e": null, "mean_longitudinal_polar_phonon_meV": null}, "ground_state": {"method": "r²SCAN", "program": "dft", "energy_above_hull_meV_per_atom": 65, "magnetic_order": "none"}, "notes_on_the_results": {"notes": ["A vibration at Γ is imaginary, at 121i cm⁻¹, so the crystal would distort. That vibration's kinetic energy is 83% Ti and 13% O.", "ε∞ is 4.70. What follows is for the undistorted crystal, and leaves out any vibration that stays imaginary with the long wave's own field. By the others, 1/ε∞ − 1/ε₀, as a mean over directions, is 0.255, which is over 1/ε∞, as it can be only in an unstable crystal. The longitudinal polar modes that screen most lie between 2 and 90 meV. One mean stands for them only roughly. Of all this, only ε∞ counts as a value.", "Electrons, at the zone-boundary point k = (0.5, 0.5, 0): the conductivity mass is 3.2, and α uses ⟨√m⟩² = 4.8. Summed over the polar modes, α is 13.23, and with a mean phonon of 32 meV the length √(ħ/2mω) is 5.0 Å. The polaron is bound by 692 meV, and its mass is 5800. With the band's anisotropy, the coupling is taken to add to the polaron's mass as α = 18.02 would in a round band. By direction and band, the masses run from about 2.0 to 46 or more, so one mass stands for them only roughly. The polaron's binding and mass are unsure, since so strongly coupled a carrier may well trap itself and hop, which a large polaron's model doesn't describe. Another valley at Γ, 0.10 eV further from the gap, is left out. None of these numbers for the electrons counts as a value, since the crystal would distort.", "Holes, at Γ: the conductivity mass is 3.1, and α uses ⟨√m⟩² = 3.7. Summed over the polar modes, α is 14.66, and with a mean phonon of 27 meV the length √(ħ/2mω) is 6.1 Å. The polaron is bound by 693 meV, and its mass is 3500. With the band's anisotropy, the coupling is taken to add to the polaron's mass as α = 16.22 would in a round band. By direction and band, the masses run from about 1.4 to 8.1 or more, so one mass stands for them only roughly. The polaron's binding and mass are unsure, since so strongly coupled a carrier may well trap itself and hop, which a large polaron's model doesn't describe. None of these numbers for the holes counts as a value, since the crystal would distort, and since in r²SCAN another valley at a point near k = (0.97, 0.18, −0.28), or a flat stretch of the band, lies within 0.05 eV of their edge, and the model leaves that out.", "The remaining notes are on the crystal's structure and ground state.", "The crystal lies 65 meV per atom above another structure of this formula, one from the Materials Project in space group Pnma."]}, "run_times": {"this_property": ["r²SCAN DFPT Γ-point phonons, permittivity and Born charges with their ground state (16 atoms, 60 k-points, further k-points of its own for the field's response): 51 s on 16 vCPUs (Intel Xeon).", "r²SCAN single point with band energies, 2 runs (16 atoms, 60 k-points): 19 s (bands at 105 k-points) and 23 s (bands at 189 k-points) on 16 vCPUs (Intel Xeon).", "r²SCAN single point with band energies, 5 runs (16 atoms, 60 k-points): from 17 s (bands at 5 k-points) to 25 s (bands at 20 k-points) on 4 vCPUs (Intel Xeon), summing to 1.9 min.", "Together these used 32 vCPU-minutes."]}}